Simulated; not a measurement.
{"formula": "Cs3Mg2CdCl9", "space_group": "P-3m1", "property": "band gap", "method": {"name": "HSE06, without phonons or spin–orbit coupling, but for the values that name the coupling", "program": "dft"}, "structure": {"cell": {"a": 7.208, "c": 8.835}, "sites": [["Cs", "1a", 0, 0, 0], ["Cs", "2d", "1/3", "2/3", 0.335], ["Mg", "2d", "1/3", "2/3", 0.8395], ["Cd", "1b", 0, 0, 0.5], ["Cl", "3e", 0.5, 0, 0], ["Cl", "6i", 0.1706, 0.8294, 0.6725]], "relaxed_in": "r²SCAN+rVV10", "starting_structure": "a calculated one from the Alexandria database"}, "values": {"band_gap_eV": 4.63, "gap_type": "indirect", "valence_top_at": "A", "conduction_bottom_at": "Γ", "least_direct_gap_eV": 4.79, "least_direct_gap_at": "Γ", "band_gap_with_spin_orbit_eV": 4.6}, "ground_state": {"method": "r²SCAN+rVV10", "program": "dft", "energy_above_hull_meV_per_atom": 9, "band_gap_eV": 3.9, "magnetic_order": "none"}, "notes_on_the_results": {"notes": ["The gap with spin–orbit coupling is HSE06's, less the 0.03 eV that the coupling takes from the gap in r²SCAN on this structure."], "on_the_method": {"known_error": "In our tests on ten ionic halides to which it gave 4 to 6 eV, HSE06 was 1.1 to 2.6 eV narrower than the measured band gap."}}, "run_times": {"this_property": ["HSE06 single point with band energies (15 atoms, 18 k-points, bands at 2 k-points): 39 s on 16 vCPUs (Intel Xeon).", "r²SCAN single point, 2 runs (15 atoms): 8 s (36 k-points) and 17 s (5×5×5 k-mesh) on 4 vCPUs (Intel Xeon).", "r²SCAN single point with band energies, 2 runs (15 atoms, 36 k-points): 7 s (bands at 6 k-points) and 16 s (bands at 25 k-points) on 4 vCPUs (Intel Xeon).", "r²SCAN+SOC single point with band energies (15 atoms, 36 k-points, with a search for the band edges over many further k-points): 15 s on 16 vCPUs (Intel Xeon).", "Together these used 18 vCPU-minutes.", "Of these, the runs added for a study of the band edges with spin–orbit coupling (methods run: r²SCAN, r²SCAN+SOC) used 7.2 vCPU-minutes.", "A calculation may also rest on runs that weren't added for it."]}}